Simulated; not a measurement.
{"formula": "Li5Fe3O2F10", "space_group": "P1", "property": "relaxed structure and formation energy", "method": {"name": "r²SCAN+U (U = 2.5 eV on Fe)", "program": "dft", "known_error": "On oxides and halides with a U in our tests, it missed measured formation enthalpies by 0.03 eV per atom and volumes by 1% on average. Its competing phases and elements may have used any of our builds. Put on one zero, their energies agreed within 0.13 meV per atom in nine of ten, but about one magnetic run in fifty ended in another state."}, "notes": ["A learned potential took the relaxation's first steps, and DFT finished it. No distortion of lower symmetry was looked for, except any that an order of spins or orbitals brings, so the crystal may be unstable against one.", "The hull is built from a list of measured and predicted phases of these elements, in the same method. Most of those were relaxed by a learned potential and then loosely by DFT, which in a few left the potential's cell as it was.", "The energies of the metals with a U, and of O₂, F₂ and Cl₂, each have a shift that is fitted to measured formation enthalpies.", "In our tests on fluorides of Cr and Co, the method favoured the metal's higher valence by about 0.2 eV per metal atom, which bears on the energy above the hull.", "A label such as Li1 counts that element's sites, in the structure's order.", "The formation energy is relative to bcc Li, Fe's fitted energy, O₂'s fitted energy and F₂'s fitted energy.", "Our list of phases has no other structure of this formula, so none was compared.", "The relaxed crystal is itself among the listed phases, one from the Materials Project.", "In our tests on five chlorides and bromides, the gap in r²SCAN with a U was up to 1.5 eV too narrow. We have tested no fluoride, whose gap may be several eV too narrow.", "r²SCAN+U can choose the wrong magnetic order, or give one to a crystal that really has none."], "caution": "Some of these results are doubtful; see the notes after them.", "structure": {"cell": {"a": 5.057, "b": 5.432, "c": 8.821, "alpha": 106.44, "beta": 90.1, "gamma": 117.12}, "sites": [["Li", "1a", 0, 0, 0], ["Li", "1a", 0.0907, 0.1541, 0.3619], ["Li", "1a", 0.5815, 0.0594, 0.511], ["Li", "1a", 0.6763, 0.2046, 0.8505], ["Li", "1a", 0.7867, 0.5325, 0.2678], ["Fe", "1a", 0.3198, 0.5753, 0.7625], ["Fe", "1a", 0.3419, 0.6373, 0.1257], ["Fe", "1a", 0.8593, 0.6629, 0.6184], ["O", "1a", 0.7338, 0.8432, 0.7956], ["O", "1a", 0.9106, 0.4067, 0.7107], ["F", "1a", 0.2732, 0.8591, 0.3115], ["F", "1a", 0.2961, 0.8429, 0.9846], ["F", "1a", 0.3049, 0.8944, 0.6592], ["F", "1a", 0.3523, 0.3554, 0.2137], ["F", "1a", 0.3651, 0.3737, 0.9125], ["F", "1a", 0.3948, 0.3599, 0.5559], ["F", "1a", 0.773, 0.8429, 0.1573], ["F", "1a", 0.803, 0.8454, 0.4643], ["F", "1a", 0.8591, 0.3662, 0.4088], ["F", "1a", 0.9113, 0.3686, 0.0664]], "relaxed_in": "r²SCAN+U (U = 2.5 eV on Fe)", "before_relaxation": {"source": "a calculated one from the Alexandria database", "space_group": "P1", "cell": {"a": 5.141, "b": 5.549, "c": 8.958, "alpha": 106.6, "beta": 90.05, "gamma": 116.93}, "sites": [["Li", "1a", 0, 0, 0], ["Li", "1a", 0.0959, 0.1592, 0.3617], ["Li", "1a", 0.5885, 0.0621, 0.514], ["Li", "1a", 0.6856, 0.2106, 0.8525], ["Li", "1a", 0.7914, 0.5393, 0.2683], ["Fe", "1a", 0.3221, 0.5871, 0.7631], ["Fe", "1a", 0.3442, 0.6393, 0.1233], ["Fe", "1a", 0.8566, 0.6608, 0.618], ["O", "1a", 0.7375, 0.8488, 0.7973], ["O", "1a", 0.9107, 0.4074, 0.712], ["F", "1a", 0.2796, 0.8639, 0.3094], ["F", "1a", 0.2988, 0.8474, 0.9851], ["F", "1a", 0.2999, 0.8882, 0.6604], ["F", "1a", 0.3555, 0.3632, 0.2128], ["F", "1a", 0.3687, 0.3837, 0.9118], ["F", "1a", 0.4012, 0.369, 0.5599], ["F", "1a", 0.7721, 0.8477, 0.1591], ["F", "1a", 0.81, 0.8481, 0.4667], ["F", "1a", 0.8621, 0.3716, 0.4114], ["F", "1a", 0.9172, 0.3775, 0.0678]]}}, "values": {"formation_energy_eV_per_atom": -2.686, "energy_above_hull_meV_per_atom": 76, "band_gap_eV": 1.77, "gap_is_direct": false, "least_direct_gap_eV": 1.95, "density_g_per_cm3": 3.45, "volume_Å3_per_atom": 10.22, "magnetic_order": "ferrimagnetic", "kind_of_order_is_decided_in_this_method": false, "net_moment_μB_per_formula_unit": 5.0, "dimensions_of_bonding": 3, "is_polar": true, "nearest_neighbours_Å": {"Fe–O": 1.83, "Li–F": 1.85, "Fe–F": 1.88, "Li–O": 1.93}, "neighbours": {"Li1": "5 F at 1.94 to 2.37 Å and 1 O at 1.97 Å [LiF₅O octahedron, uneven bonds, angles 70 to 111°]", "Li2 and Li5": "6 F at 1.85 to 2.23 Å [LiF₆ octahedron, uneven bonds, angles 79 to 107°]", "Li3": "5 F at 1.92 to 2.18 Å and 1 O at 2.16 Å [LiF₅O octahedron, uneven bonds, angles 76 to 105°]", "Li4": "2 O at 1.93 and 2.04 Å and 4 F (3 at 1.97 to 2.17 and 1 at 2.61 Å) [LiO₂F₄ octahedron, uneven bonds, angles 72 to 110°]", "Fe1": "2 O at 1.83 and 1.89 Å and 4 F (2 at 2.01, 1 at 2.12 and 1 at 2.20 Å) [FeO₂F₄ octahedron, uneven bonds, angles 79 to 103°]", "Fe2": "6 F at 1.88 to 2.06 Å [FeF₆ octahedron, angles 82 to 99°]", "Fe3": "2 O at 1.87 and 1.91 Å and 4 F at 1.98 to 2.12 Å [FeO₂F₄ octahedron, uneven bonds, angles 79 to 105°]", "O1": "2 Fe at 1.87 and 1.89 Å and 2 Li at 1.97 and 2.04 Å", "O2": "2 Fe at 1.83 and 1.91 Å and 2 Li at 1.93 and 2.16 Å", "F1, F7 and F10": "1 Fe at 1.88 to 1.95 Å and 3 Li at 1.94 to 2.23 Å", "F2": "2 Fe at 1.97 and 2.12 Å and 2 Li at 2.02 and 2.61 Å", "F3, F5 and F6": "2 Fe at 1.99 to 2.20 Å and 2 Li at 1.97 to 2.37 Å", "F4": "1 Fe at 1.92 Å and 3 Li (1 at 1.95, 1 at 2.04 and 1 at 2.29 Å)", "F8": "3 Li (1 at 1.92, 1 at 2.03 and 1 at 2.09 Å) and 1 Fe at 1.98 Å", "F9": "3 Li (1 at 1.85, 1 at 1.96 and 1 at 2.07 Å) and 1 Fe at 2.08 Å"}, "shortest_distances_of_other_pairs_Å": {"Li–Fe": 2.77, "Li–Li": 2.8, "Fe–Fe": 2.91}, "lowest_mixture_of_other_formulas": [{"formula": "Li3FeF6", "space_group": "Pna2_1", "share_of_atoms": 0.833, "formation_energy_eV_per_atom": -2.974, "structure_is_from": "the Materials Project"}, {"formula": "Fe2O3", "space_group": "R-3c", "share_of_atoms": 0.167, "formation_energy_eV_per_atom": -1.703, "structure_is_from": "the Materials Project"}], "energy_above_that_mixture_meV_per_atom": 76}, "notes_on_the_results": {"notes": ["Through its 0 to 2 O and 4 to 6 F, each Li shares faces with 0 to 1 Li and 0 to 1 Fe, edges with 0 to 3 Li and 0 to 3 Fe, and corners with 1 to 9 Li (Li–F–Li 118 to 135°) and 0 to 8 Fe. Through its 2 O and 4 F, Fe1 shares a face with 1 Li, edges with 3 Fe, and corners with 9 Li. Through its 6 F, Fe2 shares a face with 1 Li, edges with 2 Li and 1 Fe, and corners with 9 Li. Through its 2 O and 4 F, Fe3 shares a face with 1 Li, edges with 1 Li and 2 Fe, and corners with 9 Li.", "The magnetic order is undecided, since the lowest states are too close to rank with confidence.", "Occupations of the d shells' natural orbitals, out of 1 for each spin, with U = 2.5 eV on Fe: Fe1, majority 1.00 × 2, 0.99 × 2, 0.98 and minority 0.27, 0.19, 0.17, 0.12, 0.04; Fe2, majority 1.00 × 3, 0.99 × 2 and minority 0.21, 0.20, 0.09, 0.08 × 2; Fe3, majority 1.00 × 2, 0.99 × 3 and minority 0.27, 0.18, 0.13, 0.10, 0.08.", "The band gap runs from the top of the valence bands at Γ in the majority spin to the bottom of the conduction bands at the zone-boundary point k = (0.5, 0, −0.5) in the other. The least direct gap within one spin lies at the zone-boundary point k = (0, 0, 0.5). Here k is in the reciprocal axes of the conventional cell."]}, "run_times": {"relaxation_and_ground_state": ["The learned potential PET-OMat, first guess at the structure, which DFT may not use (20 atoms): 11 s on 4 vCPUs (AMD EPYC).", "r²SCAN+U single point, 40 runs (spin-polarised): from 9 s (20 atoms, 60 k-points, light settings) to 74 s (40 atoms, 112 k-points) on 16 vCPUs, summing to 15 min.", "r²SCAN+U single point (20 atoms, 60 k-points, light settings): 15 s on 4 vCPUs (Intel Xeon).", "r²SCAN+U relaxation, 3 runs (spin-polarised, 6 steps): from 18 s (20 atoms, 48 k-points) to 96 s (40 atoms, 30 k-points) on 16 vCPUs, summing to 2.4 min.", "r²SCAN+U single point with band energies, 2 runs (20 atoms, 224 k-points, spin-polarised): 41 s (bands at 21 k-points) and 54 s (bands at 133 k-points) on 16 vCPUs (Intel Xeon).", "Together these used 5.1 vCPU-hours."]}}